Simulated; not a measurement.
{"formula": "TlP3O9", "space_group": "Cc", "property": "spin–orbit splittings at the band edges", "method": {"name": "r²SCAN with spin–orbit coupling", "program": "dft", "known_error": "In our tests on 11 semiconductors with no atom heavier than tellurium, r²SCAN's split-off energies were typically 5% under the measured ones (in Carrier and Wei, arXiv:cond-mat/0403409), while its gaps are usually too narrow, and its spin splittings have had only one test against measurement (Sakano et al., arXiv:1205.3005)."}, "notes": ["The bands, and so the gap, were made self-consistent with spin–orbit coupling, with no atom moved.", "The remaining notes are on the crystal's structure and ground state.", "The gap in r²SCAN is typically 20 to 30% too narrow, by our tests."], "structure": {"cell": {"a": 13.794, "b": 6.709, "c": 9.791, "beta": 128.6}, "sites": [["Tl", "4a", 0, 0.233, 0], ["P", "4a", 0.1452, 0.4171, 0.8264], ["P", "4a", 0.2529, 0.0808, 0.7701], ["P", "4a", 0.351, 0.3949, 0.6677], ["O", "4a", 0.0479, 0.3385, 0.8343], ["O", "4a", 0.1012, 0.4982, 0.155], ["O", "4a", 0.1266, 0.0325, 0.605], ["O", "4a", 0.2268, 0.4183, 0.4721], ["O", "4a", 0.2445, 0.2479, 0.8797], ["O", "4a", 0.3304, 0.184, 0.7189], ["O", "4a", 0.3299, 0.0817, 0.3954], ["O", "4a", 0.3529, 0.4462, 0.2764], ["O", "4a", 0.4622, 0.3803, 0.6757]], "relaxed_in": "r²SCAN", "starting_structure": "a guess, made by putting other elements into another crystal's structure, and relaxing or resizing it with learned potentials"}, "values": {"r²SCAN_gap_without_the_coupling_eV": 3.61, "r²SCAN_gap_with_the_coupling_eV": 3.62, "valence_top_at": "Γ", "conduction_bottom_at": "Γ", "valence_spin_splitting_meV": 0, "valence_spin_splitting_coefficient_α_eV_Å": "under 0.05", "conduction_spin_splitting_meV": 0, "conduction_spin_splitting_coefficient_α_eV_Å": "under 0.05"}, "ground_state": {"method": "r²SCAN", "program": "dft", "energy_above_hull_meV_per_atom": 0, "magnetic_order": "none"}, "notes_on_the_results": {"notes": ["Without the coupling, neither edge is a threefold level that lies clear of the other bands, so no split-off energy is given.", "Spins at the valence edge: the band's two branches lie within 1 meV of each other. Near Γ they have no splitting that is linear in k, or one with a coefficient under 0.05 eV Å. The fit gives about 0.009, which is too small to be resolved here.", "Spins at the conduction edge: the band's two branches lie within 1 meV of each other. Near Γ they have no splitting that is linear in k, or one with a coefficient under 0.05 eV Å. The fit gives about 0.011, which is too small to be resolved here."]}, "run_times": {"this_property": ["r²SCAN+SOC single point with band energies (26 atoms, 36 k-points, with a search for the band edges over many further k-points): 1.9 min on 16 vCPUs (Intel Xeon)."]}}